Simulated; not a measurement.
{"formula": "Pr2Ru2O7", "space_group": "Fd-3m", "property": "Mössbauer parameters", "of": {"nucleus": "99Ru"}, "method": {"name": "r²SCAN", "program": "our DFT code", "known_error": "In our tests its isomer shifts missed 11 measured ones by 0.06 mm/s on average, of a range of 1.9."}, "notes": ["The parameters are for atoms at rest. Velocities are for the γ ray of 89.4 keV. The coupling is eQVzz, for the excited level's tabulated quadrupole moment Q of +231 mb (Stone, IAEA, INDC(NDS)-0833, 2021).", "The hyperfine field rests on the calculated magnetic order, leaves out its orbital and dipolar parts, which can be as large, and isn't given as a value. In our tests on two oxides, with parallel spins, it was 0.9 and 2.9 times the measured one.", "The isomer shift is against Ru metal, from the density at the nucleus by a straight line that is fitted to the measured shifts of 11 sites. Four of those are complex ions, which we calculated in salts of our own choice. We haven't compared this nucleus's calculated couplings with measured ones. Any hyperfine field from the 4f moments of Pr is left out.", "The gradients are those of the magnetic state, whose order, uneven filling of the orbitals or slight distortion can give a site a gradient or an asymmetry that the structure's symmetry forbids.", "The gradient at Ru depends on how its open d shell is filled, which spin–orbit coupling, left out here, can change. In our tests on four salts of Fe with nearly degenerate d orbitals, the splittings were mostly 1.6 to 3 times too large.", "The remaining notes are on the crystal's structure and ground state.", "Pr is calculated as trivalent, with its 4f electrons held in the core, so their moment and levels are left out. Its PAW file is pslibrary's, regenerated with an added f projector that was set by agreement with VASP.", "Pr's filled 4f level can really lie above the anions' bands, and narrow the gap greatly.", "r²SCAN can choose the wrong magnetic order, or give one to a crystal that really has none."], "caution": "The crystal's structure or ground state is in some doubt; see the notes after the results.", "values": {"sites": {"Ru": {"isomer_shift_mm_per_s": -0.32, "quadrupole_coupling_mm_per_s": -1.38, "Vzz_1e21_V_per_m2": -17.8, "asymmetry": 0.04, "Vzz_axis": "along ⟨111⟩", "contact_hyperfine_field_T": null}}}, "structure": {"origin_choice": 2, "cell": {"a": 10.439}, "sites": [["Pr", "16c", 0, 0, 0], ["Ru", "16d", 0.5, 0.5, 0.5], ["O", "8a", 0.125, 0.125, 0.125], ["O", "48f", 0.4207, 0.125, 0.125]], "relaxed_in": "r²SCAN", "starting_structure": "a calculated one from the Materials Project"}, "ground_state": {"method": "r²SCAN", "program": "our DFT code", "energy_above_hull_meV_per_atom": 12, "magnetic_order_without_4f_moments": "antiferromagnetic", "kind_of_order_is_decided_in_this_method": false}, "notes_on_the_results": {"notes": ["At Ru the calculation gives a contact hyperfine field of size 38.1 T.", "By Löwdin's projections, Ru's d orbitals hold 6.17 electrons, and dxy + dx²−y² − (dxz + dyz)/2 − dz² is −0.64, with z along the axis of Vzz. These counts move charge from anions to cations, so they compare only between sites with like neighbours, and to about 0.03 electron. A positive imbalance makes Vzz more positive, but uneven p orbitals, which aren't counted, often outweigh it.", "The remaining notes are on the crystal's structure and ground state.", "The magnetic order is undecided, since the states that were compared may fill their orbitals differently.", "In its magnetic order, a distortion shifts atoms by up to 0.02 Å, which is averaged out in the structure that is given.", "Without a U, the gap in r²SCAN of a compound with moments on an open d shell can be several times too narrow.", "The ground state leaves out spin–orbit coupling, which is strong on Ru, and can change or remove the moments, and with them the order and any gap."]}, "run_times": {"this_property": ["Our DFT code, r²SCAN single point with electric field gradients (44 atoms, 64 k-points, spin-polarised): 40 s on 16 vCPUs (AMD EPYC).", "Our DFT code, r²SCAN single point (44 atoms, 64 k-points, spin-polarised): 44 s on 16 vCPUs (AMD EPYC).", "Together these used 22 vCPU-minutes."]}}